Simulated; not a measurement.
{"material": "A free film of rutile (P4₂/mnm) SnO2 with (110) faces, 4 layers of cations thick, at -2% biaxial strain, bare", "series": ["A free film of rutile (P4₂/mnm) SnO2 with (110) faces, 4 layers of cations thick, bare. What changes is the strain.", "A free film of a compound in the phase rutile (P4₂/mnm) with (110) faces, 4 layers of cations thick, at -2% biaxial strain, bare. What changes is the compound."], "method": "Plane-wave PAW DFT in VASP 6.6.1, with static nuclei and a 600 eV cutoff, on a neutral periodic film of Sn8O16 with 14 Å of vacuum and a dipole correction. It was cut from the crystal's r²SCAN+rVV10 structure (indexed on a cell of 4.748, 4.748 and 3.201 Å at 90.0°, 90.0° and 90.0°), with a face of 3.137 × 6.580 Å at 90.0°. Energies are on a 4×2 k-mesh that is shifted off Γ. Levels are on a 6×4 one with Γ, which can miss a band's edge, and so are HSE06's energies, as differences from r²SCAN+rVV10's. One-shot HSE06 is HSE06's energy and levels on r²SCAN+rVV10's orbitals, without self-consistency. There is no vibrational energy, substrate or electrode. The learned potential PET-MAD, with an electrostatic term of ours, relaxed 154 arrangements of a face on 1 cut between the layers of cations, with the inside held, and then 10 whole films. With its steps, r²SCAN+rVV10 relaxed 1 structure. No larger cell was searched, and no other phase unless the film fell into it. Every atom was free, with no symmetry. The other functionals' values are single points on that structure and on its crystal's. By our own marks, a film keeps its phase if at most a twentieth of its middle layers' bonds break, as few are new, and as vectors they lie within 0.35 Å of the crystal's on average. A bond that moves by over 1.2 Å counts as broken.", "known_errors": ["r²SCAN+rVV10's bare surface energies, as means over Wulff shapes, against 17 measured on oxides, nearly all by calorimetry on powders: 28% off on average (our mark is 25%), and 7 are too large in size; the changes between them are 79% off (mark 50%), and 37 of 49 go the right way. This missed our marks. The measurements disagree too: monoclinic ZrO2 has 3.45 J/m² by its heat of solution (Radha et al., 2009), and 1.93 by that of adsorbing water (Drazin and Castro, 2015).", "r²SCAN+rVV10's shifts of the outer atoms, against 18 from diffraction on TiO2, Al2O3, MgO and ZnO: 64% off on average (our mark is 40%), and 12 are too large in size; 16 of 18 have the right sign. This missed our marks.", "The crystals' ionisation energies in HSE06, one-shot or self-consistent, against 9 from photoemission on oxides and GaN: 7% off on average (our mark is 10%), and 3 are too large in size; the changes between them are 71% off (mark 50%), and 24 of 27 go the right way. This missed our marks.", "A search with twice the effort, from another seed, found a lower form, by over 0.02 J/m², in 0 of 40 bare films that keep their phase. The largest gain was 0.00 J/m², or 0% of their mean surface energy.", "The records give the forms so found, but a film with no such start may have missed as much.", "In PBEsol, Quantum ESPRESSO's energies for each area differ from VASP's by 1.1% on average, in 82 of our bare films.", "On average over the 16 of our bare SnO2 films that had both, one-shot HSE06 differs from self-consistent HSE06 by 1.1% in the energy for each area, +0.05 eV (+0.6%) in the ionisation energy and +0.01 eV (+0.5%) in the gap."], "thickness_at_the_crystal's_density_nm": 1.35, "r²SCAN+rVV10_phase": "Of the 30 bonds that its middle has as cut, it has broken 0, and it has made 0 new. As vectors they lie 0.16 Å from the crystal's. The coordination there is 6.0. So it keeps its phase.", "energies": {"about": "The film's energy over that of its crystal under the same strain, for the area of its two faces, so it's their mean.", "surface_energy_J_per_m2": {"r²SCAN+rVV10": 1.503, "r²SCAN": 1.284, "PBEsol": 1.097, "LDA": 1.338, "one-shot HSE06": 1.203, "spread_as_percent_of_the_main_value": 27}, "the_compound's_usual_phase": "rutile (P4₂/mnm)", "the_film's_energy_over_that_phase's_crystal_meV_per_cation": {"r²SCAN+rVV10": 537.7, "r²SCAN": 476.4, "PBEsol": 422.9, "LDA": 462.4, "one-shot HSE06": 433.1}, "its_own_crystal's_part_of_that_meV_per_cation": {"r²SCAN+rVV10": 53.5, "r²SCAN": 62.9, "PBEsol": 69.6, "LDA": 31.6, "one-shot HSE06": 45.6}}, "r²SCAN+rVV10_stress": {"about": "The film's stress beyond its crystal's, as the mean of its two faces. It's positive where a face would shrink, and x is along the cell's first axis.", "surface_stress_N_per_m": {"xx": 4.24, "yy": 2.15, "xy": 0.0}, "the_crystal's_own_GPa": {"xx": -11.8, "yy": -12.95, "xy": 0.01}}, "levels_eV": {"the_top's_vacuum_over_the_bottom's": {"r²SCAN+rVV10": 0.01, "r²SCAN": 0.01, "PBEsol": 0.01, "LDA": 0.01}, "about_the_edges": "Against the vacuum beside each face. The film's own edges are its last filled and first empty levels, wherever in the film they lie. The crystal's edges are those of the bulk, placed by the mean potential at the middle layers' cations, so they leave out surface states and confinement.", "the_film's_own_edges": {"r²SCAN+rVV10": {"top": {"ionisation_energy": 8.04, "electron_affinity": 6.4}, "bottom": {"ionisation_energy": 8.03, "electron_affinity": 6.38}, "gap": 1.65}, "one-shot HSE06": {"top": {"ionisation_energy": 8.92, "electron_affinity": 6.2}, "bottom": {"ionisation_energy": 8.91, "electron_affinity": 6.19}, "gap": 2.72}}, "the_crystal's_edges": {"r²SCAN+rVV10": {"top": {"ionisation_energy": 8.67, "electron_affinity": 6.48}, "bottom": {"ionisation_energy": 8.66, "electron_affinity": 6.47}, "gap": 2.19}, "one-shot HSE06": {"top": {"ionisation_energy": 9.53, "electron_affinity": 6.23}, "bottom": {"ionisation_energy": 9.52, "electron_affinity": 6.22}, "gap": 3.3}}}, "r²SCAN+rVV10_structure": {"about": "Coordinations are Hoppe's effective ones, with their weighted bond lengths. An anion's charge is Bader's, with its hydrogens'. A face's anions are those down to 1.2 Å under its outer layer of cations.", "space_group_within_0.05_A": "P2/m", "its_cut_leaves_two_like_faces": true, "the_crystal": {"coordination": 6.0, "bond_A": 2.036, "bader_charge_e": 2.63, "anions": ["4 O on 3 cations at 2.04 Å, -1.31 e"]}, "layers_of_cations_from_the_top": {"coordination": [5.4, 6.0, 6.0, 5.4], "bond_A": [2.034, 2.043, 2.043, 2.034], "bader_charge_e": [2.54, 2.61, 2.61, 2.54]}, "spacings_between_them_A": [3.413, 3.389, 3.413], "their_changes_from_the_crystal's_percent": [0.9, 0.1, 0.9], "each_face's_anions_and_any_foreign_ones_inside": {"top": ["1 O on 2 cations at 1.97 Å, -1.21 e", "2 O on 3 cations at 2.04 Å, -1.27 e"], "bottom": ["1 O on 2 cations at 1.97 Å, -1.21 e", "2 O on 3 cations at 2.04 Å, -1.27 e"]}, "cell_A": [[3.137, 0.0, 0.0], [0.0, 6.58, 0.0], [0.0, 0.0, 27.0]], "fractional_positions": {"O": "0.0067 0.9937 0.7416; 0.5068 0.3337 0.6995; 0.5068 0.7059 0.6847; 0.0068 0.0413 0.6436; 0.0068 0.4941 0.6070; 0.5068 0.8137 0.5688; 0.5068 0.2055 0.5590; 0.0068 0.5240 0.5091; 0.0068 0.9879 0.4910; 0.5068 0.3065 0.4410; 0.5068 0.6983 0.4313; 0.0068 0.0177 0.3930; 0.0068 0.4707 0.3564; 0.5068 0.8065 0.3154; 0.5067 0.1787 0.3006; 0.0067 0.5185 0.2584", "Sn": "0.5067 0.0164 0.6980; 0.0068 0.5134 0.6804; 0.0068 0.0125 0.5689; 0.5068 0.5112 0.5566; 0.5068 0.0008 0.4435; 0.0068 0.4995 0.4311; 0.0068 0.9992 0.3197; 0.5067 0.4961 0.3020"}}, "run_times": ["a crystal's r²SCAN+rVV10 relaxation in VASP, with steps from PET-MAD, 3 runs (6 to 12 atoms): 398 to 861 s each on 16 vCPUs (AMD EPYC).", "a search of the faces with the learned potential PET-MAD, 2 runs (24 atoms): 92 to 132 s each on 16 vCPUs (AMD EPYC, Intel Xeon).", "a film's r²SCAN+rVV10 relaxation in VASP, with steps from PET-MAD (24 atoms): 1,613 s on 16 vCPUs (AMD EPYC).", "a film's single points in VASP, in r²SCAN+rVV10, r²SCAN, PBEsol and the LDA, with Bader's charges by critic2 (24 atoms): 822 s on 16 vCPUs (AMD EPYC).", "a film's one-shot HSE06 single point in VASP, after one in r²SCAN+rVV10 (24 atoms): 1,236 s on 16 vCPUs (Intel Xeon).", "a crystal's single points in VASP, in r²SCAN+rVV10, r²SCAN, PBEsol and the LDA, with Bader's charges by critic2, 2 runs (6 atoms): 240 to 287 s each on 8 vCPUs (AMD EPYC, Intel Xeon).", "a crystal's one-shot HSE06 single point in VASP, after one in r²SCAN+rVV10, 3 runs (6 atoms): 343 to 627 s each on 16 vCPUs (AMD EPYC).", "a crystal's single points in VASP, in r²SCAN+rVV10, r²SCAN, PBEsol and the LDA, with Bader's charges by critic2 (6 atoms): 265 s on 16 vCPUs (Intel Xeon)."]}